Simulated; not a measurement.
{"formula": "Y3Ga5O12", "space_group": "Ia-3d", "property": "point defect", "of": {"defect": "Si on Ga's site", "site": ["Ga", "24d", 0.375, 0, 0.25]}, "method": {"name": "r²SCAN supercell at one k-point, searched from several starting structures in PBEsol, corrected for its size, and set against HSE06's band edges", "program": "VASP 6.6.1, with our DFT code for the band edges and the permittivity, and pydefect 0.10.1 for the correction", "known_error": "Twenty donors' levels were 0.15 eV from measured ones on average, but the seven deeper than 0.1 eV were 0.4 off and the worst 1.4; formation energies were 0.5 eV off for Schottky and Frenkel pairs, nearly all in halides, and a like calculation of neutral oxygen vacancies was 0.8 eV off."}, "notes": ["The remaining notes are on the crystal's structure and ground state.", "The gap in r²SCAN is typically 20 to 30% too narrow, by our tests."], "caution": "Some of these results are doubtful; see the notes after them.", "values": {"host_band_gap_eV": 5.35, "stable_charges": [1, 0], "transition_levels": [{"charges": "+1/0", "above_valence_band_eV": 5.32, "below_conduction_band_eV": 0.03, "kind": "shallow donor"}], "formation_energy_with_fermi_level_at_valence_band_top_eV": {"+1": -3.9, "0": 1.41}, "formation_energy_with_fermi_level_in_mid_gap_eV": -1.23, "growth_for_these_energies": {"favours_the_defect": "most", "chemical_potentials_from_elements_at_0_K_eV": {"Si": -2.26, "Ga": -0.01}, "in_equilibrium_with": ["solid GaO from our own calculations", "solid Y₂SiO₅ from the Materials Project", "solid Y₂Si₂O₇ from the Materials Project"]}}, "structure": {"cell": {"a": 12.282}, "sites": [["Y", "24c", 0.125, 0, 0.25], ["Ga", "16a", 0, 0, 0], ["Ga", "24d", 0.375, 0, 0.25], ["O", "96h", 0.0276, 0.0552, 0.6499]], "relaxed_in": "r²SCAN", "starting_structure": "a measured one from the Crystallography Open Database"}, "ground_state": {"method": "r²SCAN", "program": "our DFT code", "energy_above_hull_meV_per_atom": 0, "magnetic_order": "none"}, "notes_on_the_results": {"notes": ["Charges from +1 to −1 were calculated, in a supercell of 80 atoms whose images lie 10.6 Å apart. There, at one mean-value k-point, away from Γ, VASP relaxed ten defect structures with PBEsol, and then, with r²SCAN, the best at each charge that the defect held. A relaxation stops, often at its first step in the second functional, once it is predicted to gain under 4 meV more in the first or 8 meV in the second, and that gain is counted. One that runs out of steps may have up to 50 meV left. The size correction (after Kumagai and Oba) uses a static permittivity of 12.5. Of two sites it is on the one that is lowest at a charge of +1, by 0.81 eV in PBEsol. Its other charges were started only there, and on another site its levels may differ.", "Aligned by the mean electrostatic potential, HSE06's valence-band top lies 0.77 eV below r²SCAN's, and its conduction-band bottom 0.32 eV above r²SCAN's, whose gap is 4.25 eV with the supercell's settings. Unless it is said below, a deep level stays put while those edges move, so its depth changes by that edge's shift.", "The level (+1/0) is shallow: no deeper state of its electron was found by a search that began in PBEsol, and a hydrogen-like model with a calculated band mass of 0.35 free-electron masses binds it by roughly 0.03 eV.", "At a charge of +1, it has 4 O at 1.65 Å, where Ga had 4 O at 1.84 Å.", "With the Fermi level at the valence-band top, the formation energy is 8.12 eV at a charge of −1. By these runs that charge is never stable, and in a larger cell the defect may not keep it.", "O₂ is taken as no richer than at 1000 K and 1 bar, and all else is at 0 K. With the Fermi level less than 3.90 eV above the valence-band top its energy is below zero, so it would form until it had pushed the Fermi level back.", "Only the nearest neighbours are listed, so longer bonds may be left out. HSE06 often makes so wide a gap too narrow, by a few tenths of an eV or, in the widest, by over 2 eV, so levels may lie further from one edge or both than is given, and one just inside the true gap may be missed. The edges' error also passes into the formation energies of charged states, and of those with a shallow or localised carrier."]}, "run_times": {"this_property": ["Our DFT code, r²SCAN single point (80 atoms, 3×3×3 k-mesh): 10 s on 16 vCPUs (AMD EPYC).", "Our DFT code, HSE06 single point (80 atoms, 2×2×2 k-mesh): 2.6 min on 32 vCPUs (AMD EPYC).", "Our DFT code, r²SCAN single point with band energies (80 atoms, 3×3×3 k-mesh, bands at 4 k-points): 16 s on 16 vCPUs (AMD EPYC).", "Our DFT code, r²SCAN DFPT Γ-point phonons, permittivity and Born charges with their ground state (80 atoms, 3×3×3 k-mesh, further k-points of its own for the field's response): 7.0 min on 16 vCPUs (AMD EPYC).", "pydefect, finite-size charge corrections, 10 runs: 2 to 3 s each on 4 vCPUs (AMD EPYC), summing to 22 s.", "Its runs, timed or not, include those on the perfect crystal, and any on an element, but not those behind its hull of competing phases."]}}